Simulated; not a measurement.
{"formula": "ZnPuO4", "space_group": "Pnc2", "property": "band gap", "method": {"name": "HSE06, without phonons or spin–orbit coupling", "program": "dft", "known_error": "We have no test on such magnets, and in our tests on four magnetic dioxides of actinides HSE06 missed the measured gap by 0.3 eV on average."}, "notes": ["Spin–orbit coupling, which is left out, splits a partly filled f shell, and may change this gap markedly.", "Coordinates of k are in the reciprocal axes of the conventional cell.", "The remaining notes are on the crystal's structure and ground state.", "A partly filled 5f shell has several states in r²SCAN, and a calculation can end in one that is up to 0.1 eV per atom above the lowest, with another gap and another ranking of the magnetic orders.", "r²SCAN puts the filled 5f levels of plutonium too high and the empty ones too low, so the real gap may be much wider than r²SCAN's, as it was by 1.5 to 2 eV in our tests of three dioxides.", "r²SCAN can choose the wrong magnetic order, or give one to a crystal that really has none."], "caution": "The crystal's structure or ground state is in some doubt; see the notes after the results.", "structure": {"cell": {"a": 4.997, "b": 4.981, "c": 6.144}, "sites": [["Zn", "2a", 0, 0, 0], ["Pu", "2b", 0.5, 0, 0.3355], ["O", "4c", 0.2069, 0.2294, 0.319], ["O", "4c", 0.3101, 0.7227, 0.5725]], "relaxed_in": "r²SCAN", "starting_structure": "a calculated one from the Alexandria database"}, "values": {"band_gap_eV": 2.29, "gap_type": "direct", "valence_top_at": "zone-boundary point k = (0.5, 0, 0)", "conduction_bottom_at": "zone-boundary point k = (0.5, 0, 0)", "least_direct_gap_eV": 2.29, "band_gap_with_spin_orbit_eV": null}, "ground_state": {"method": "r²SCAN", "program": "dft", "energy_above_hull_meV_per_atom": 64, "band_gap_eV": 0.68, "band_gap_with_spin_orbit_eV": 0.62, "magnetic_order": "ferromagnetic", "kind_of_order_is_decided_in_this_method": false}, "notes_on_the_results": {"notes": ["Both edges belong to the majority spin.", "HSE06 with spin–orbit coupling isn't set up here for magnets. The change that the coupling makes in r²SCAN would leave a gap of 2.22 eV, but what it does to this partly filled shell there needn't hold in HSE06.", "The remaining notes are on the crystal's structure and ground state.", "The ground state's moments on plutonium are the spins alone, without the orbital moments that spin–orbit coupling brings. The real moments on plutonium, and their order, may be quite different, or they may vanish.", "The magnetic order is undecided, since the lowest states are too close to rank with confidence.", "The gap depends on the order: in r²SCAN and on the same k-points, another state, with opposed spins and no net moment, has a gap that is 0.10 eV wider."]}, "run_times": {"this_property": ["HSE06 single point with band energies, 2 runs (12 atoms, 54 k-points, bands at 7 k-points, spin-polarised): 2.6 to 3.1 min each on 16 vCPUs (AMD EPYC).", "PBEsol+U single point, 2 runs (12 atoms, 3×3×3 k-mesh, spin-polarised): 8 to 9 s each on 4 vCPUs.", "PBEsol+U search for the lowest filling of the orbitals (12 atoms, 3×3×3 k-mesh, spin-polarised, light settings): 29 s on 4 vCPUs (AMD EPYC).", "Together these used 95 vCPU-minutes."]}}